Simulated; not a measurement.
{"formula": "BaYb2Si3O10", "space_group": "P2_1/m", "property": "relaxed structure and formation energy", "method": {"name": "r²SCAN", "program": "our DFT code", "known_error": "On oxides and halides in our tests, it missed measured formation enthalpies by 0.07 eV per atom and volumes by 1% on average."}, "notes": ["A learned potential took the relaxation's first steps, and DFT finished it. No distortion of lower symmetry was looked for, except any that an order of spins or orbitals brings, so the crystal may be unstable against one.", "The values with spin–orbit coupling rest on a further run, with no atom moved and the spins started along c. All the others leave it out. In our tests on six compounds, our DFT code and VASP differed by 0.01 eV per atom on average in the coupling's effect on the formation energy.", "The hull is built from a list of measured and predicted phases of these elements, in the same method. Most of those were relaxed by a learned potential and then loosely by DFT, which in a few left the potential's cell as it was.", "A label such as Si1 counts that element's sites, in the structure's order.", "The formation energy is relative to bcc Ba, fcc Yb, diamond Si and O₂ molecules.", "Our list of phases has no other structure of this formula, so none was compared.", "r²SCAN binds trivalent Yb too weakly, by about 0.6 eV for each Yb atom beyond its usual error, and divalent YbCl₂ by 0.4, in our tests against measurement. It also puts Yb's filled 4f levels too high, which narrows the gap of a compound of divalent Yb or closes it.", "Beside the open 4f shell of trivalent Ce, Eu or Yb, the gap in r²SCAN usually opens at the 4f levels, and was 4 to 8 times too narrow in our tests on five oxides.", "With spin–orbit coupling a gap in r²SCAN is usually too narrow, so it needn't be nearer the real one than the gap without.", "r²SCAN can choose the wrong magnetic order, or give one to a crystal that really has none."], "structure": {"cell": {"a": 5.387, "b": 12.106, "c": 6.797, "beta": 106.64}, "sites": [["Ba", "2e", 0.2392, 0.25, 0.4829], ["Yb", "4f", 0.1557, 0.5998, 0.18], ["Si", "2e", 0.4197, 0.25, 0.0143], ["Si", "4f", 0.3047, 0.5589, 0.7107], ["O", "2e", 0.1248, 0.25, 0.8666], ["O", "2e", 0.6349, 0.25, 0.8908], ["O", "4f", 0.1038, 0.5486, 0.8515], ["O", "4f", 0.1596, 0.6195, 0.4973], ["O", "4f", 0.4379, 0.0574, 0.6909], ["O", "4f", 0.453, 0.1422, 0.1653]], "relaxed_in": "r²SCAN", "before_relaxation": {"source": "a measured one from the Crystallography Open Database", "space_group": "P2_1/m", "cell": {"a": 5.377, "b": 12.117, "c": 6.79, "beta": 106.5}, "sites": [["Ba", "2e", 0.2399, 0.25, 0.4798], ["Yb", "4f", 0.1561, 0.5997, 0.1819], ["Si", "2e", 0.4194, 0.25, 0.0122], ["Si", "4f", 0.3041, 0.56, 0.712], ["O", "2e", 0.1233, 0.25, 0.8658], ["O", "2e", 0.6307, 0.25, 0.8853], ["O", "4f", 0.1018, 0.5497, 0.8521], ["O", "4f", 0.162, 0.6212, 0.4988], ["O", "4f", 0.4365, 0.0564, 0.6921], ["O", "4f", 0.4527, 0.1424, 0.163]]}}, "values": {"formation_energy_eV_per_atom": -3.299, "energy_above_hull_meV_per_atom": 0, "cohesive_energy_eV_per_atom": 6.33, "band_gap_eV": 0.96, "gap_is_direct": true, "least_direct_gap_eV": 0.96, "density_g_per_cm3": 5.69, "volume_Å3_per_atom": 13.27, "magnetic_order": "antiferromagnetic", "kind_of_order_is_decided_in_this_method": true, "net_moment_μB_per_formula_unit": 0.0, "formation_energy_with_spin_orbit_eV_per_atom": -3.315, "band_gap_with_spin_orbit_eV": 0.82, "dimensions_of_bonding": 3, "is_polar": false, "nearest_neighbours_Å": {"Si–O": 1.6, "Yb–O": 2.16, "Ba–O": 2.7}, "neighbours": {"Ba": "12 O (8 at 2.70 to 3.02 and 4 at 3.48 to 3.57 Å) and 1 Si at 3.46 Å [1 more O at 4.06 Å]", "Yb": "6 O at 2.16 to 2.33 Å", "Si1 and Si2": "4 O at 1.60 to 1.67 Å [SiO₄ tetrahedron, angles 106 to 116°]", "O1 and O2": "1 Si at 1.61 to 1.62 Å, 2 Yb at 2.26 to 2.33 Å and 1 Ba at 2.85 to 2.97 Å", "O3": "1 Si at 1.64 Å, 2 Yb at 2.25 and 2.26 Å and 1 Ba at 3.48 Å", "O4 and O5": "1 Si at 1.60 to 1.61 Å, 1 Yb at 2.16 to 2.17 Å and 1 Ba at 2.70 to 2.78 Å", "O6": "2 Si at 1.64 and 1.67 Å (136° apart) and 1 Ba at 3.02 Å"}, "shortest_distances_of_other_pairs_Å": {"Si–Si": 3.08, "Yb–Si": 3.38, "Yb–Yb": 3.51, "Ba–Yb": 3.86}, "lowest_mixture_of_other_formulas": [{"formula": "BaYb6Si7O24", "space_group": "P2_1/m", "share_of_atoms": 0.792, "formation_energy_eV_per_atom": -3.298, "structure_is_from": "the Materials Project"}, {"formula": "BaSiO3", "space_group": "C2/c", "share_of_atoms": 0.208, "formation_energy_eV_per_atom": -3.243, "structure_is_from": "the Materials Project"}], "energy_above_that_mixture_meV_per_atom": -13}, "measured": ["Measured at an unlisted temperature: a = 5.377 Å, b = 12.117 Å, c = 6.790 Å and β = 106.50° (Wierzbicka-Wieczorek et al., European Journal of Mineralogy, 2009; COD 9014635). The relaxed volume is 0.1% larger. In the measured cell, the relaxed fractional coordinates put every atom within 0.04 Å of its measured place.", "Measured: volume 13.26 Å³/atom (diffraction)."], "notes_on_the_results": {"notes": ["Through its 12 O, Ba shares faces with 2 Yb, edges with 2 Ba, 2 Yb and 6 Si, and corners with 4 Yb and 2 Si. Through its 6 O, Yb shares a face with 1 Ba, edges with 1 Ba and 2 Yb, and corners with 2 Ba and 6 Si. Through its 4 O, Si1 shares edges with 2 Ba, and corners with 4 Yb and 2 Si (Si–O–Si 136°). Through its 4 O, Si2 shares edges with 2 Ba, and corners with 1 Ba, 4 Yb and 1 Si (Si–O–Si 136°).", "The relaxed crystal is itself among the listed phases, one from the Materials Project, and the Materials Project or the COD lists a sample in its space group.", "The band gap is direct, at the zone-boundary point k = (0.5, 0, 0). The conduction bands are as low at the zone-boundary point k = (0.5, 0, −0.5), to within 0.01 eV. Here k is in the reciprocal axes of the conventional cell."]}, "run_times": {"relaxation_and_ground_state": ["The learned potential PET-MAD, first guess at the structure, which DFT may not use (32 atoms): 11 s on 4 vCPUs (Intel Xeon).", "Our DFT code, r²SCAN single point, 25 runs (spin-polarised): from 35 s (32 atoms, 30 k-points, light settings) to 44 min (32 atoms, 105 k-points) on 16 vCPUs (AMD EPYC), summing to 83 min.", "Our DFT code, r²SCAN single point (32 atoms, 30 k-points, light settings): 50 s on 4 vCPUs (AMD EPYC).", "Our DFT code, r²SCAN relaxation, 2 runs (32 atoms, spin-polarised): 8.7 min (105 k-points, 2 steps) and 15 min (48 k-points, 12 steps) on 16 vCPUs (AMD EPYC).", "Our DFT code, r²SCAN single point, with its SCF unconverged (32 atoms, 105 k-points, spin-polarised): 11 min on 16 vCPUs (AMD EPYC).", "Our DFT code, r²SCAN single point with band energies, 3 runs (32 atoms, spin-polarised): from 3.4 min (30 k-points, bands at 12 k-points) to 11 min (105 k-points, bands at 128 k-points) on 16 vCPUs (AMD EPYC), summing to 20 min.", "Our DFT code, r²SCAN+SOC single point with band energies, 2 runs (32 atoms, 30 k-points): 29 min (bands at 12 k-points) and 73 min (with a search for the band edges over many further k-points) on 16 vCPUs (AMD EPYC).", "Together these used 64 vCPU-hours."]}}